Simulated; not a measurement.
{"formula": "K2TeO4", "space_group": "Fddd", "property": "refractive index and optical absorption", "method": {"name": "r²SCAN by independent particles, moved to HSE06's gap, without excitons, local fields, phonons or spin–orbit coupling", "program": "dft", "known_error": "In our tests on 54 crystals with direct gaps over 1.2 eV, it missed the refractive index measured below the gap by 3% on average, while Abbe numbers were about a quarter too high, and absorption near the edge was often only half the measured."}, "notes": ["If p, d or f levels of Te form a band edge, spin–orbit coupling mixes them, which can brighten a weak or forbidden transition, though not one that parity forbids.", "The remaining notes are on the crystal's structure and ground state.", "The gap in r²SCAN is typically 20 to 30% too narrow, by our tests."], "caution": "The crystal's structure or ground state is in some doubt; see the notes after the results.", "structure": {"origin_choice": 2, "cell": {"a": 6.933, "b": 11.313, "c": 14.29}, "sites": [["K", "16f", 0.125, 0.4452, 0.125], ["Te", "8a", 0.125, 0.125, 0.125], ["O", "32h", 0.0259, 0.2775, 0.4454]], "relaxed_in": "r²SCAN", "starting_structure": "a calculated one from the Alexandria database"}, "values": {"refractive_index_at_long_wavelengths": 1.61, "electronic_permittivity": 2.59, "refractive_index_at_589_nm": 1.63, "refractive_index_at_589_nm_by_polarisation": {"along a": 1.63, "along b": 1.65, "along c": 1.62}, "birefringence_at_long_wavelengths": 0.025, "birefringence_at_589_nm": 0.026, "abbe_number": 37, "onset_of_direct_absorption_at_1_per_μm_eV": 5.03, "onset_above_band_gap_eV": 0.33, "onset_of_direct_absorption_at_10_per_μm_eV": 5.44, "direct_absorption_at_589_nm_per_μm": 0, "efficiency_of_an_ideal_solar_cell_0.5_μm_thick_by_direct_absorption_percent": 0.0}, "ground_state": {"method": "r²SCAN", "program": "dft", "energy_above_hull_meV_per_atom": 35, "magnetic_order": "none"}, "notes_on_the_results": {"notes": ["Every transition is moved up by 1.23 eV, which makes the least direct gap 4.77 eV, as in HSE06. The band gap in HSE06 is 4.71 eV, and without phonons nothing is absorbed between the two.", "The transition across r²SCAN's least direct gap, at Γ, is weak: its Kane energy 2|p|²/m is 0.11 eV, as a mean over polarisations (0.33 along a, 0.00 along b and 0.00 along c). That is summed over the 2 transitions within about 0.03 eV of the lowest. The first transition at that point whose mean Kane energy is 1 eV or more lies 0.48 eV higher.", "The polarisations' onsets lie close together: their spread, from where one reaches 1 per μm to where all do, is 0.06 eV.", "Up to 12 eV, the mean ε₂, smoothed by 0.1 eV, has peaks of 2.5 at 6.6 eV and 4.1 at 9.3 eV.", "The onsets share the error of HSE06's gap. In our tests on crystals other than halides to which it gave 4 to 6 eV, HSE06 missed 14 measured band gaps by 0.4 eV on average, nearly always too narrow, and 28 edges of absorption by as much, either way.", "The remaining notes are on the crystal's structure and ground state.", "The crystal lies 35 meV per atom above another structure of this formula, one from our own calculations in space group C2/c."]}, "run_times": {"this_property": ["HSE06 single point with band energies (14 atoms, 3×3×3 k-mesh, bands at 6 k-points): 17 s on 16 vCPUs (AMD EPYC).", "r²SCAN single point with independent-particle optics (14 atoms, 63 k-points, 113 bands, k·p interpolation between the k-points): 41 s on 4 vCPUs (AMD EPYC).", "r²SCAN single point with independent-particle optics (14 atoms, 63 k-points, 1 k-point for the optics, 29 empty bands): 20 s on 4 vCPUs (Intel Xeon).", "Together these used 8.6 vCPU-minutes."]}}